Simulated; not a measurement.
{"formula": "La4O4Se2S", "space_group": "Amm2", "property": "surface energy and band edges", "of": {"face": "(1 0 0)", "terminations": ["LaO, with Se at 1.00 Å beneath it as cut", "LaOS, with LaO at 2.01 Å beneath it as cut"]}, "method": {"name": "r²SCAN on a slab", "program": "dft"}, "notes": ["The cut breaks 7.5 La–O (2.39 to 2.40 Å) and 7.5 La–S (3.27 Å) bonds per nm², besides 3.7 Se–S (3.08 Å) contacts, for the two new faces together.", "The slab's two sides differ, so its energy and stress are their means, and any pair of numbers is in the order of the terminations.", "The slab is bare and stoichiometric. A learned potential (PET-OMat) chose its cut.", "The remaining notes are on the crystal's structure and ground state.", "The gap in r²SCAN is typically 20 to 30% too narrow, by our tests."], "caution": "Some of these results are doubtful; see the notes after them.", "values": {"mean_surface_energy_J_per_m2": null, "ionisation_energy_eV": null, "electron_affinity_eV": null}, "structure": {"cell": {"a": 8.497, "b": 4.082, "c": 13.141}, "sites": [["La", "2a", 0, 0, 0], ["La", "2b", 0.5, 0, 0.0249], ["La", "4c", 0.2326, 0, 0.6913], ["O", "2a", 0, 0, 0.5889], ["O", "2b", 0.5, 0, 0.6232], ["O", "4c", 0.2415, 0, 0.0948], ["Se", "4c", 0.3543, 0, 0.3633], ["S", "2a", 0, 0, 0.3149]], "relaxed_in": "r²SCAN", "starting_structure": "a calculated one, made by putting other elements into a structure from the Materials Project or the Crystallography Open Database and relaxing it with the learned potential PET-OMat", "slab": {"atoms": 33, "thickness_A": 25.5, "surface_cell": {"a": 4.08, "b": 6.88, "gamma": 72.7}}}, "ground_state": {"method": "r²SCAN", "program": "dft", "energy_above_hull_meV_per_atom": 2, "magnetic_order": "none"}, "notes_on_the_results": {"notes": ["As cut, the slab has an electric field inside, from a polar cut or from charge that passes between its sides, and it wasn't relaxed. Another termination of this face needn't have one. Such a field tilts a slab's levels, and makes its energy depend on its thickness. So its figures are unreliable, and none is given as a value."], "on_the_method": {"known_error": "None applies, since it gives no value."}}, "run_times": {"this_property": ["The learned potential PET-OMat, first guess at the structure, which DFT may not use (11 atoms): 8 s on 4 vCPUs (AMD EPYC).", "The learned potential PET-OMat, screening and relaxations of candidate slabs, 5 runs (at most 128 atoms): from 42 s (1 face) to 5.1 min (13 faces) on 16 vCPUs, summing to 9.8 min.", "r²SCAN single point, 21 runs: from 20 s (33 atoms, 15 k-points, cell with vacuum) to 12 min (110 atoms, 28 k-points, cell with vacuum) on 16 vCPUs, summing to 45 min.", "r²SCAN single point, 12 runs: from 13 s (11 atoms, 45 k-points) to 1.8 min (33 atoms, 10 k-points, cell with vacuum) on 4 vCPUs, summing to 6.9 min.", "r²SCAN relaxation in a fixed cell (44 atoms, 8 k-points, cell with vacuum, 7 steps): 89 s on 4 vCPUs (AMD EPYC 9R45).", "r²SCAN relaxation in a fixed cell, 3 runs (cell with vacuum): from 66 s (66 atoms, 8 k-points, 7 steps) to 2.0 min (88 atoms, 4 k-points, 6 steps) on 16 vCPUs (Intel Xeon), summing to 4.2 min.", "r²SCAN single point with band energies, 2 runs (cell with vacuum): 2.5 min (66 atoms, 10 k-points, bands at 21 k-points) and 4.6 min (88 atoms, 6 k-points, bands at 14 k-points) on 16 vCPUs (Intel Xeon).", "r²SCAN single point with band energies, 2 runs (11 atoms, bands at 1 k-point): 8 s (48 k-points) and 9 s (45 k-points) on 4 vCPUs (Intel Xeon).", "HSE06 single point with band energies (11 atoms, 48 k-points, bands at 1 k-point): 32 s on 16 vCPUs (AMD EPYC).", "HSE06 single point, 2 runs (cell with vacuum): 73 s (55 atoms, 2 k-points) and 78 s (44 atoms, 3 k-points) on 16 vCPUs (Intel Xeon).", "Together these used 19 vCPU-hours.", "These runs were for 8 cuts of its faces together."]}}